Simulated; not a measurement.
{"formula": "Ba3FeN3", "space_group": "P6_3/m", "property": "surface energy and band edges", "of": {"face": "(0 0 0 1)", "termination": "Ba3FeN3, with Ba3FeN3 at 2.78 Å beneath it as cut"}, "method": {"name": "r²SCAN on a slab, with HSE06 for the band edges that are marked so", "program": "dft", "known_error": "Magnets with a gap are untested, and on ten faces of other crystals ionisation energies were on average 0.8 eV too low in r²SCAN and 0.4 eV off in HSE06, and up to 1.7 and 1.1 too low."}, "notes": ["Those differ slightly, which adds to the error of any difference between the runs, and can by itself fail a check.", "The slab was started in the crystal's magnetic order, and no other was tried at the face.", "The band edges are the crystal's own, and leave out the face's states in the gap.", "The moments are sizes, for each element's outermost atoms, however deep those lie. Each is within a sphere whose radius is about 0.4 of its atom's shortest bond, so a change in that bond at the face changes the value by that alone.", "The cut breaks 10.5 Ba–N (2.84 Å) bonds per nm², for the two new faces together.", "The slab's atoms weren't shaken in DFT, so any distortion that orders the orbitals at the face may have been missed. In our tests with a U on six faces whose ions have a choice of orbitals, shaking lowered two surface energies, by 12 and 23%.", "The slab is bare and stoichiometric. A learned potential (PET-OMat) chose its cut and starting positions, from which r²SCAN relaxed it, with its middle held. A reconstruction may have been missed.", "The remaining notes are on the crystal's structure and ground state.", "r²SCAN can choose the wrong magnetic order, or give one to a crystal that really has none."], "caution": "The crystal's structure or ground state is in some doubt; see the notes after the results.", "structure": {"cell": {"a": 8.106, "c": 5.554}, "sites": [["Ba", "6h", 0.3634, 0.0836, 0.25], ["Fe", "2c", "1/3", "2/3", 0.25], ["N", "6h", 0.1293, 0.6822, 0.25]], "relaxed_in": "r²SCAN", "starting_structure": "a calculated one from the Materials Project", "slab": {"atoms": 42, "thickness_A": 16.7, "surface_cell": {"a": 8.11, "b": 8.11, "gamma": 120.0}}}, "values": {"surface_energy_J_per_m2": 0.56, "ionisation_energy_eV": 2.15, "electron_affinity_eV": 1.87, "ionisation_energy_hse06_eV": 1.99, "electron_affinity_hse06_eV": 1.71, "gap_at_face_eV": 0.04, "empty_surface_states_below_conduction_bottom_eV": 0.24, "tensile_surface_stress_averaged_over_directions_N_per_m": 1.0, "outer_atoms_move_out_from_slab_middle_A": {"Ba": 0.04, "Fe": -0.15, "N": -0.11}, "moment_within_spheres_of_topmost_atoms_μB": {"Fe": 1.48}, "their_moment_within_spheres_in_the_crystal_μB": {"Fe": 1.56}}, "ground_state": {"method": "r²SCAN", "program": "dft", "energy_above_hull_meV_per_atom": 0, "magnetic_order": "antiferromagnetic"}, "notes_on_the_results": {"notes": ["The remaining notes are on the crystal's structure and ground state.", "Calculated moments can open a gap as narrow as this crystal's in one that is really a metal, as r²SCAN's do in TaSe₂, though a real gap may also be wider."]}, "run_times": {"this_property": ["The learned potential PET-OMat, first guess at the structure, which DFT may not use (14 atoms): 18 s on 4 vCPUs (AMD EPYC).", "The learned potential PET-OMat, screening and relaxations of candidate slabs, 4 runs: from 35 s (at most 96 atoms, 1 face) to 8.2 min (at most 96 atoms, 12 faces) on 16 vCPUs, summing to 12 min.", "r²SCAN relaxation in a fixed cell, 6 runs (spin-polarised, cell with vacuum): from 40 s (28 atoms, 9 k-points, 5 steps) to 3.7 min (70 atoms, 9 k-points, 5 steps) on 16 vCPUs (AMD EPYC), summing to 10 min.", "r²SCAN single point, 8 runs (spin-polarised, cell with vacuum): from 25 s (28 atoms, 6 k-points) to 4.0 min (70 atoms, 12 k-points) on 16 vCPUs (AMD EPYC), summing to 11 min.", "r²SCAN single point, 4 runs (spin-polarised): from 35 s (14 atoms, 112 k-points) to 93 s (14 atoms, 96 k-points) on 4 vCPUs (AMD EPYC), summing to 4.0 min.", "r²SCAN single point with band energies, 3 runs (spin-polarised, cell with vacuum): from 90 s (42 atoms, 16 k-points, bands at 8 k-points) to 8.2 min (70 atoms, 12 k-points, bands at 17 k-points) on 16 vCPUs (AMD EPYC), summing to 13 min.", "r²SCAN single point with band energies, 2 runs (14 atoms, bands at 1 k-point, spin-polarised): 21 s (36 k-points) and 35 s (96 k-points) on 4 vCPUs (AMD EPYC).", "HSE06 single point with band energies, 2 runs (14 atoms, 36 k-points, spin-polarised): 69 s (bands at 1 k-point) and 80 s (bands at 3 k-points) on 16 vCPUs (AMD EPYC).", "PBEsol+U single point, 4 runs (14 atoms, 12 k-points, spin-polarised): 10 to 23 s each on 4 vCPUs (AMD EPYC), summing to 65 s.", "PBEsol+U search for the lowest filling of the orbitals (14 atoms, 12 k-points, spin-polarised, light settings): 12 s on 4 vCPUs (AMD EPYC).", "HSE06 single point with band energies (14 atoms, 36 k-points, bands at 1 k-point, spin-polarised): 3.6 min on 16 vCPUs (AMD EPYC).", "HSE06 single point, 3 runs (spin-polarised, cell with vacuum): from 15 min (28 atoms, 4 k-points) to 70 min (42 atoms, 4 k-points) on 16 vCPUs (AMD EPYC), summing to 1.8 h.", "Together these used 43 vCPU-hours.", "These runs were for 3 cuts of its faces together."]}}